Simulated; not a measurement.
{"formula": "K7Pt4(CN)16·6H2O", "space_group": "P-1", "property": "orbital make-up of the electronic states", "method": {"name": "r²SCAN+rVV10, with Löwdin's projections of the states", "program": "our DFT code", "known_error": "In our tests on 61 crystals, our DFT code and VASP agreed within 0.05 eV on a centre and 1 point on a share nine times in ten, but another choice of orbitals often changes a share by 10 to 60% of itself, and typically moves a centre by 0.1 eV, or by 0.3 for an early metal's d and 0.7 for a metal's p."}, "notes": ["Our DFT code projects the states on free atoms' orbitals, made orthogonal by Löwdin's method, and our own script averages over energy, so counts and shares are approximate.", "A shell's centre is the mean energy of the middle 80% of its filled states, over all its element's atoms, and its marks are the means around their 10% and 90% points. Its count includes its share of the bonds, so a formally empty shell has one too.", "What a shell has below the lowest energy that is counted, as in the 2s bands of N, O and F, is left out, so its count can be short.", "Energies are from the Fermi level, and states are counted down to −12 eV, or −17 for K 3p. A shell may have gaps between its marks, so its centre is a mean and needn't be a level. Weight in a distant band can pull a mark far out, and the centre too.", "Densities of states are of both spins, and are converged to about 5%, except beside narrow peaks and in dips. Those at the Fermi level are averaged over about 0.1 eV, so beside a steep edge they take in its tail.", "The empty d shell of K isn't projected on, though those of Ca, Sr and Ba are. So the other atoms' figures take in part of that weight, and can read up to about a fifth higher than they would beside one of those three.", "The rest of the states lies in shells that aren't named, such as most elements' outer s, or in no orbital, as between the atoms. Most metals' empty p shells aren't projected on, so their neighbours' counts and shares take in part of that weight.", "These states are calculated without spin–orbit coupling, which would split Pt 5d."], "values": {"filled_shells": {"K 3p": {"electrons_per_atom": 6.0, "centre_eV": -12.22, "lower_mark_eV": -12.5, "upper_mark_eV": -12.1}, "Pt 5d": {"electrons_per_atom": 8.5, "centre_eV": -4.32, "lower_mark_eV": -8.5, "upper_mark_eV": -2.0}, "C 2p": {"electrons_per_atom": 2.6, "centre_eV": -4.46, "lower_mark_eV": -8.3, "upper_mark_eV": -2.7}, "O 2p": {"electrons_per_atom": 5.0, "centre_eV": -4.45, "lower_mark_eV": -8.1, "upper_mark_eV": -2.2}, "N 2p": {"electrons_per_atom": 3.6, "centre_eV": -3.56, "lower_mark_eV": -5.4, "upper_mark_eV": -2.3}, "H 1s": {"electrons_per_atom": 0.4, "centre_eV": -7.67, "lower_mark_eV": -8.2, "upper_mark_eV": -5.0}}, "states_at_the_fermi_level_per_eV_per_atom": 0.016, "mean_states_per_eV_per_atom_in_ranges_from_the_fermi_level": {"−1.5 to 0 eV": 0.017, "−0.3 to 0 eV": 0.017, "0 to 0.3 eV": 0.018, "0 to 1.5 eV": 0.011}, "shares_at_the_fermi_level_percent": {"Pt 5d": 61, "N 2p": 10, "C 2p": 7, "the rest": 22}, "states_at_the_fermi_level_per_eV_per_atom_of_its_element": {"Pt 5d": 0.15, "C 2p": 0.004, "O 2p": 0.0, "N 2p": 0.007, "H 1s": 0.0}}, "structure": {"cell": {"a": 9.159, "b": 10.083, "c": 11.305, "alpha": 103.71, "beta": 110.64, "gamma": 106.25}, "sites": [["K", "1a", 0, 0, 0], ["K", "2i", -0.0059, 0.8304, 0.6088], ["K", "2i", 0.2806, 0.5716, 0.6756], ["K", "2i", 0.3732, 0.251, 0.869], ["Pt", "1c", 0, 0.5, 0], ["Pt", "1f", 0.5, 0, 0.5], ["Pt", "2i", 0.2343, 0.7468, 0.2579], ["C", "2i", 0.0297, 0.3636, 0.0999], ["C", "2i", 0.0786, 0.8517, 0.2323], ["C", "2i", 0.1339, 0.6647, 0.3685], ["C", "2i", 0.1874, 0.4972, 0.9504], ["C", "2i", 0.3288, 0.8401, 0.1508], ["C", "2i", 0.3266, 0.0361, 0.5552], ["C", "2i", 0.3855, 0.6362, 0.276], ["C", "2i", 0.4737, 0.1366, 0.4015], ["O", "2i", 0.2919, 0.4097, 0.4526], ["O", "2i", 0.2927, 0.8515, 0.8026], ["O", "2i", 0.337, 0.2407, 0.0916], ["N", "2i", 0.014, 0.0884, 0.7853], ["N", "2i", 0.0425, 0.2859, 0.1607], ["N", "2i", 0.0712, 0.6269, 0.4347], ["N", "2i", 0.2272, 0.0631, 0.5865], ["N", "2i", 0.2956, 0.5015, 0.9185], ["N", "2i", 0.383, 0.8974, 0.0888], ["N", "2i", 0.4708, 0.5697, 0.2768], ["N", "2i", 0.4546, 0.216, 0.3438], ["H", "2i", 0.2441, 0.3998, 0.3581], ["H", "2i", 0.2986, 0.8569, 0.8913], ["H", "2i", 0.3314, 0.3366, 0.1225], ["H", "2i", 0.3869, 0.3809, 0.465], ["H", "2i", 0.3749, 0.2216, 0.1759], ["H", "2i", 0.4044, 0.9238, 0.8265]], "relaxed_in": "r²SCAN+rVV10", "starting_structure": "a calculated one from the Materials Cloud three-dimensional crystals database, as copied in the data set Massive Atomic Diversity"}, "ground_state": {"method": "r²SCAN+rVV10", "program": "our DFT code", "energy_above_hull_meV_per_atom": 151, "magnetic_order": "none"}, "notes_on_the_results": {"notes": ["Within 1.5 eV of the Fermi level the density of states, per eV and atom and averaged over about 0.1 eV, is highest (0.03) at +0.55 eV. It stays above half of that from +0.03 to +0.68 eV. Unaveraged, it is under 0.002, as in a gap or a very light band, from about +0.68 to +1.53 eV.", "The remaining notes are on the crystal's structure and ground state.", "The ground state's Fermi level lies about 0.7 eV below a gap of about 0.8 eV, with 1 hole between them for every 61 atoms."]}, "run_times": {"this_property": ["Our DFT code, r²SCAN+rVV10 single point with density of states (61 atoms, 80 k-points, 504-point k-mesh for the density of states): 4.9 min on 16 vCPUs (AMD EPYC)."]}}